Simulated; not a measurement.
{"formula": "Sc4O", "space_group": "Cmce", "property": "vacancy", "of": {"defect": "Sc vacancy", "site": ["Sc", "8e", 0.25, 0.0706, 0.25], "charge": 0}, "method": {"name": "r²SCAN supercell, relaxed in a fixed cell", "program": "dft", "known_error": "In 25 pure metals the vacancy's energy was 0.3 eV from the measured one on average and up to 1.1 eV off; no alloy or metallic compound was checked, and of magnetic compounds only two oxides, whose O vacancies were 0.3 and 0.9 eV too high."}, "notes": ["It is in a ferromagnetic supercell of 60 atoms that repeats every 10.6 Å.", "An element's sites are numbered in the order in which the structure lists them.", "The remaining notes are on the crystal's structure and ground state.", "r²SCAN can give a metal moments that are too large, or that the real one lacks, and can choose the wrong order."], "caution": "Some of these results are doubtful; see the notes after them.", "structure": {"cell": {"a": 6.4, "b": 11.4, "c": 5.305}, "sites": [["Sc", "8e", 0.25, 0.0706, 0.25], ["Sc", "8f", 0, 0.1681, 0.7818], ["O", "4a", 0, 0, 0]], "relaxed_in": "r²SCAN", "starting_structure": "a calculated one from the Alexandria database"}, "values": {"formation_energy_with_its_atom_put_in_its_element_eV": 1.91, "the_same_with_no_atom_moved_eV": 2.3, "element_as": "hcp Sc (space group P6_3/mmc, ferromagnetic in r²SCAN, unlike the real metal; the moments lower that metal by about 40 meV per Sc atom)", "change_of_net_moment_muB": 1.8}, "ground_state": {"method": "r²SCAN", "program": "dft", "energy_above_hull_meV_per_atom": 20, "magnetic_order": "ferromagnetic", "kind_of_order_is_decided_in_this_method": false}, "notes_on_the_results": {"notes": ["Of the sites that DFT relaxed, the cheapest is Sc1.", "Relaxing moves the nearest atoms: 2 O by 0.14 Å outwards.", "A learned potential (PET-OMat) gave DFT its first guesses, and found no other low minimum by pushing the atoms around this vacancy. Also relaxed: Sc2, 0.20 eV higher (its largest move is O's 0.17 Å). That comparison is only on the relaxation's coarser k-points.", "The crystal lies above a mixture that has elemental Sc, so Sc's chemical potential in it may be above the element's, which would raise the energy by as much.", "The remaining notes are on the crystal's structure and ground state.", "The magnetic order is undecided, since the lowest states are too close to rank with confidence."]}, "run_times": {"this_property": ["The learned potential PET-OMat, relaxations of a supercell with a vacancy (59 atoms, 2 defect positions): 39 s on 16 vCPUs (AMD EPYC).", "r²SCAN relaxation in a fixed cell, 3 runs (16 k-points, spin-polarised, 5 steps): from 1.7 min to 4.4 min (both of those: 59 atoms) on 16 vCPUs, summing to 8.8 min.", "r²SCAN single point, 4 runs (spin-polarised): from 1.8 min (10 atoms, 720 k-points) to 16 min (59 atoms, 120 k-points) on 16 vCPUs (Intel Xeon), summing to 23 min.", "r²SCAN single point (10 atoms, 96 k-points, spin-polarised): 37 s on 4 vCPUs (Intel Xeon).", "Together these used 8.6 vCPU-hours.", "Its runs, timed or not, include those on the perfect crystal, but not any shared ones behind its element's energy."]}}